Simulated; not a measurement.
{"formula": "NbOI2Cl", "space_group": "C2", "property": "orbital make-up of the electronic states", "method": {"name": "r²SCAN+rVV10, with Löwdin's projections of the states", "program": "our DFT code", "known_error": "In our tests on 61 crystals, our DFT code and VASP agreed within 0.05 eV on a centre and 1 point on a share nine times in ten, but another choice of orbitals often changes a share by 10 to 60% of itself, and typically moves a centre by 0.1 eV, or by 0.3 for an early metal's d and 0.7 for a metal's p."}, "notes": ["Our DFT code projects the states on free atoms' orbitals, made orthogonal by Löwdin's method, and our own script averages over energy, so counts and shares are approximate.", "A shell's centre is the mean energy of the middle 80% of its filled states, over all its element's atoms, and its marks are the means around their 10% and 90% points. Its count includes its share of the bonds, so a formally empty shell has one too.", "What a shell has below the lowest energy that is counted, as in the 2s bands of N, O and F, is left out, so its count can be short.", "Energies are from the valence-band top, and states are counted down to −12 eV. A shell may have gaps between its marks, so its centre is a mean and needn't be a level. Weight in a distant band can pull a mark far out, and the centre too.", "The shares of the highest filled and the lowest empty state are means over any states that are degenerate with them. Those within 0.3 eV can differ, since a flatter band nearby can outweigh that state.", "The rest of the states lies in shells that aren't named, such as most elements' outer s, or in no orbital, as between the atoms. Most metals' empty p shells aren't projected on, so their neighbours' counts and shares take in part of that weight.", "These states are calculated without spin–orbit coupling, which would split I 5p.", "The remaining notes are on the crystal's structure and ground state.", "The gap of a halide in r²SCAN+rVV10 is typically 25 to 35% too narrow, by our tests.", "With spin–orbit coupling a gap in r²SCAN+rVV10 is usually too narrow, so it needn't be nearer the real one than the gap without."], "values": {"filled_shells": {"Nb 4d": {"electrons_per_atom": 3.1, "centre_eV": -3.58, "lower_mark_eV": -6.1, "upper_mark_eV": -1.0}, "O 2p": {"electrons_per_atom": 4.7, "centre_eV": -3.87, "lower_mark_eV": -5.8, "upper_mark_eV": -1.9}, "I 5p": {"electrons_per_atom": 5.1, "centre_eV": -1.57, "lower_mark_eV": -3.2, "upper_mark_eV": -0.5}, "Cl 3p": {"electrons_per_atom": 5.4, "centre_eV": -3.23, "lower_mark_eV": -4.7, "upper_mark_eV": -1.6}}, "shares_within_0.3_eV_of_the_valence_band_top_percent": {"I 5p": 75, "Nb 4d": 16, "O 2p": 5, "Cl 3p": 3, "the rest": 1}, "shares_within_0.3_eV_of_the_conduction_band_bottom_percent": {"Nb 4d": 69, "I 5p": 24, "Cl 3p": 3, "the rest": 3}, "shares_of_the_highest_filled_state_percent": {"I 5p": 74, "Nb 4d": 20, "Cl 3p": 4, "O 2p": 2, "the rest": 1}, "shares_of_the_lowest_empty_state_percent": {"Nb 4d": 76, "I 5p": 20, "Cl 3p": 1, "the rest": 2}}, "structure": {"cell": {"a": 14.323, "b": 3.888, "c": 11.782, "beta": 117.94}, "sites": [["Nb", "4c", 0.1125, 0, 0.1791], ["O", "4c", 0.1054, 0.5343, 0.1688], ["I", "4c", 0.1047, 0.0396, 0.4001], ["I", "4c", 0.1802, 0.5404, 0.7372], ["Cl", "4c", 0.0872, 0.0463, 0.9495]], "relaxed_in": "r²SCAN+rVV10", "starting_structure": "a calculated one, made by putting other elements into a structure from the Materials Project or the Crystallography Open Database and relaxing it with the learned potential PET-OMat"}, "ground_state": {"method": "r²SCAN+rVV10", "program": "our DFT code", "energy_above_hull_meV_per_atom": 2, "magnetic_order": "none"}, "run_times": {"this_property": ["Our DFT code, r²SCAN+rVV10 single point with density of states (10 atoms, 7×7×7 k-mesh, 15×15×15 k-mesh for the density of states): 3.7 min on 16 vCPUs (Intel Xeon)."]}}